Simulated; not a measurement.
{"formula": "Ba8Mn8O23", "space_group": "Amm2", "property": "Bader charges", "method": {"name": "r²SCAN+U (U = 1.7 eV on Mn), with Bader's analysis of the density", "program": "our DFT code", "known_error": "In our tests on over 100 crystals, our DFT code's and VASP's mean charges of an element differed by 0.01 e in the median, and by about 0.3 e at most, in perchlorates, where our DFT code's match a calculation with all the electrons."}, "notes": ["Sites are numbered by element in the order of the structure's list, and are given only where an element's atoms differ by 0.05 e or more.", "A Bader charge is not an oxidation state: in a salt it's usually smaller, and in an alloy it also counts how the atoms share the space.", "Our own script averages the atoms' charges, and gives any maximum of the density on a bond between two like atoms of a non-metal or metalloid to those atoms.", "The remaining notes are on the crystal's structure and ground state.", "In our tests on oxides, the gap in r²SCAN with a U missed measured ones by 0.5 eV on average, and was about as often too wide as too narrow.", "r²SCAN+U can choose the wrong magnetic order, or give one to a crystal that really has none."], "structure": {"cell": {"a": 18.991, "b": 5.679, "c": 9.926}, "sites": [["Ba", "2a", 0, 0, 0], ["Ba", "2b", 0.5, 0, 0.3266], ["Ba", "4c", 0.1242, 0, 0.6662], ["Ba", "4c", 0.246, 0, -0.0015], ["Ba", "4c", 0.3638, 0, 0.6576], ["Mn", "4c", 0.064, 0, 0.3332], ["Mn", "4c", 0.1925, 0, 0.3342], ["Mn", "4c", 0.3237, 0, 0.3291], ["Mn", "4c", 0.4289, 0, -0.0033], ["O", "2a", 0, 0, 0.4815], ["O", "4c", 0.1273, 0, 0.1858], ["O", "4c", 0.255, 0, 0.4811], ["O", "4c", 0.3739, 0, 0.1692], ["O", "4d", 0, 0.2239, 0.2591], ["O", "4e", 0.5, 0.2177, 0.0497], ["O", "8f", 0.1272, 0.2238, 0.4075], ["O", "8f", 0.255, 0.2211, 0.2598], ["O", "8f", 0.3782, 0.249, 0.905]], "relaxed_in": "r²SCAN+U (U = 1.7 eV on Mn)", "starting_structure": "a calculated one from the Materials Project"}, "values": {"mean_charges_e": {"Ba": 1.62, "Mn": 1.87, "O": -1.22}, "charges_of_unlike_sites_e": {"Ba1": 1.64, "Ba2": 1.58, "Ba3": 1.64, "Ba4": 1.62, "Ba5": 1.61, "Mn1": 1.91, "Mn2": 1.92, "Mn3": 1.94, "Mn4": 1.72, "O1": -1.2, "O2": -1.2, "O3": -1.21, "O4": -1.26, "O5": -1.19, "O6": -1.21, "O7": -1.2, "O8": -1.17, "O9": -1.29}, "mean_basin_volumes_Å3": {"Ba": 22.7, "Mn": 7.3, "O": 12.8}}, "ground_state": {"method": "r²SCAN+U", "program": "our DFT code", "energy_above_hull_meV_per_atom": 0, "magnetic_order": "antiferromagnetic"}, "run_times": {"this_property": ["Our DFT code, r²SCAN+U single point with Bader charges (78 atoms, 48 k-points, spin-polarised): 7.3 min on 16 vCPUs (Intel Xeon)."]}}